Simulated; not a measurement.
{"material": "Pm-3n Nb₃Au(111) on Fm-3m Co(111)", "family": "joints between two conductors", "design": {"substrate": "Co Fm-3m", "film": "Nb3Au", "fit": 1}, "method": "One abrupt interface between two stoichiometric slabs in vacuum, at 0 K, with the film strained to the substrate. Indices are on the axes of each space group's standard setting. Each crystal was relaxed beforehand in r²SCAN+rVV10 in VASP. The learned potential PET-MAD ranked its faces and endings, and with D3 chose the arrangement, and but for magnetic metals and some other magnets set the film's thinning and inner displacements and each slab's far face, which DFT holds as they are. r²SCAN+rVV10 in our DFT code (PAW, 480 eV, dipole correction) relaxed up to 6 Å on each side of the interface, and the same atoms of each slab alone, for up to three pairs of endings. The values are those of the pair with the highest work of separation less the cost of its two cuts, which is the potential's less what the bare slabs gain in DFT.", "check_against_measurements": {"summary": "The works were compared with published values for 30 pairs. The 6 pairs of solid elements, whose values rest on estimated surface energies, were 0.27 J/m² off (root mean square), but the 24 of a metal on a carbide, nitride or boride, mostly measured as liquid drops and then raised by 28% (the median by which the solid metals' calculated surface energies exceed their liquids' measured surface tensions), were 1.3 J/m² too high on average, and their differences hardly beat predicting none (1.15 against 1.26 J/m²). The work functions of 41 faces, nearly all of elements, were 0.31 eV off, and 0.11 eV too low on average. Works between other compounds, and the distance, are unchecked. About a fifth of the library was added after this comparison: most of its magnets, ordered alloys and semimetals, every crystal of over 24 atoms, and those with Pr, Nd or a noble gas.", "properties": {"work of separation": {"bar": "missed, with an error in a change of 1.18 J/m², against a bar of 0.45 and 1.44 for predicting no change", "least_change_taken_as_resolved": "1.45 J/m²"}, "contact potential": {"bar": "missed, with an error in a change of 0.41 eV, against a bar of 0.30 and 0.82 for predicting no change", "least_change_taken_as_resolved": "0.45 eV"}}}, "warnings": ["Nothing tests how far the two crystals would react in time, or whether this interface could be grown. Other faces, endings or oxygen contents can give very different values."], "substrate": {"formula": "Co", "space_group": "Fm-3m", "lattice_lengths_A": [3.502, 3.502, 3.502], "face": "(111)", "cells_in_the_ending": 1, "outer_planes_before_relaxing": "Co, Co at 2.0 Å", "bare_work_function_eV": 5.19}, "film": {"formula": "Nb3Au", "space_group": "Pm-3n", "lattice_lengths_A": [5.203, 5.203, 5.203], "face": "(111)", "cells_in_the_ending": 1, "outer_planes_before_relaxing": "Nb₃, Au at 0.8 Å, Nb₃ at 1.5 Å, Au at 2.3 Å", "on_the_relaxed_bare_face": "each element's outermost atom lies at a depth of 0.0 Å for Nb and 0.4 Å for Au", "note": "The lattice lengths are the unstrained crystal's, and the bare levels the strained film's.", "bare_work_function_eV": 4.0}, "fit": "1 cell of Nb₃Au(111) on 9 of Co(111), with [01-1] along [10-1], in 47.8 Å² and 86 atoms; the film is strained by +1.0% and +1.0% in the plane and −1.5% along its normal", "values": {"work_of_separation_J_per_m2": 4.01, "shortest_distance_across_A": 2.39, "contact_potential_eV": -1.19}, "standard_errors": {}, "definitions": {"work_of_separation_J_per_m2": "The energy to part the interface into two relaxed slabs, with the film still strained.", "shortest_distance_across_A": "The shortest distance between an atom of the substrate and one of the film.", "contact_potential_eV": "The film's work function less the substrate's, on the bare faces that join."}, "search": ["the learned potential PET-MAD, with D3's dispersion, relaxed 32 placings of 2 pairs of endings, and has a work of separation of 4.63 J/m² for this one", "Nb₃Au ends, before relaxing and in one cell of its face, in Nb₃, Au at 0.8 Å, Nb₃ at 1.5 Å, Au at 2.3 Å", "the potential has no spin, and was given Ni in place of Co", "in the search, ferromagnetic Co kept its bulk's structure throughout"], "other_endings": ["in the same DFT with Nb₃Au ending in Au, Nb₃ at 0.8 Å, Au at 1.5 Å, Nb₃ at 2.3 Å, which ranks 0.46 J/m² behind: contact potential −1.09 eV and work of separation 3.56 J/m², with a bare work function of 4.10 eV for Nb₃Au and Nb–Co nearest across (its joined cell's furthest atom, of Au, moved 0.47 Å)"], "bonding": "shortest distance across 2.39 Å (Nb–Co, the film's atom first); contacts within 1.17 times their covalent radii and 0.7 Å of both atoms' shortest: Nb–Co 31.4 per nm² at 2.39–2.97 Å, Au–Co 6.3 per nm² at 2.76–2.78 Å", "structure": {"cell_A": [[7.429, 0.0, 0.0], [-3.715, 6.434, 0.0], [0.0, 0.0, 35.84]], "symbols": "Co Co Co Co Co Co Co Co Co Co Co Co Co Co Co Co Co Co Co Co Co Co Co Co Co Co Co Co Co Co Co Co Co Co Co Co Co Co Co Co Co Co Co Co Co Co Co Co Co Co Co Co Co Co Au Nb Nb Nb Au Nb Nb Nb Au Nb Nb Nb Au Nb Nb Nb Au Nb Nb Nb Au Nb Nb Nb Au Nb Nb Nb Au Nb Nb Nb", "substrate_atoms": 54, "positions_from_the_learned_potential_A": [[1.24, 0.71, 6.64], [0.0, 1.43, 8.66], [0.0, 0.0, 10.68], [1.24, 0.71, 12.71], [-0.0, 1.43, 14.73], [0.0, 0.0, 16.75], [-0.0, 2.86, 6.64], [-1.24, 3.57, 8.66], [-1.24, 2.14, 10.68], [0.0, 2.86, 12.71], [-1.24, 3.57, 14.73], [-1.24, 2.14, 16.75], [-1.24, 5.0, 6.64], [-2.48, 5.72, 8.66], [-2.48, 4.29, 10.68], [-1.24, 5.0, 12.71], [-2.48, 5.72, 14.73], [-2.48, 4.29, 16.75], [3.71, 0.71, 6.64], [2.48, 1.43, 8.66], [2.48, -0.0, 10.68], [3.71, 0.71, 12.71], [2.48, 1.43, 14.73], [2.48, -0.0, 16.75], [2.48, 2.86, 6.64], [1.24, 3.57, 8.66], [1.24, 2.14, 10.68], [2.48, 2.86, 12.71], [1.24, 3.57, 14.73], [1.24, 2.14, 16.75], [1.24, 5.0, 6.64], [0.0, 5.72, 8.66], [0.0, 4.29, 10.68], [1.24, 5.0, 12.71], [0.0, 5.72, 14.73], [0.0, 4.29, 16.75], [6.19, 0.71, 6.64], [4.95, 1.43, 8.66], [4.95, -0.0, 10.68], [6.19, 0.71, 12.71], [4.95, 1.43, 14.73], [4.95, -0.0, 16.75], [4.95, 2.86, 6.64], [3.71, 3.57, 8.66], [3.71, 2.14, 10.68], [4.95, 2.86, 12.71], [3.71, 3.57, 14.73], [3.71, 2.14, 16.75], [3.71, 5.0, 6.64], [2.48, 5.72, 8.66], [2.48, 4.29, 10.68], [3.71, 5.0, 12.71], [2.48, 5.72, 14.73], [2.48, 4.29, 16.75], [-0.01, 2.9, 29.2], [1.96, 0.58, 28.51], [1.03, 5.76, 28.52], [4.42, 2.35, 28.52], [3.71, 5.04, 28.03], [1.93, 2.77, 27.22], [-0.86, 4.64, 27.22], [6.35, 1.29, 27.22], [3.72, 0.76, 26.27], [1.85, 5.03, 25.8], [4.66, 3.44, 25.8], [0.91, 0.23, 25.8], [0.0, 2.9, 25.03], [5.64, 0.76, 24.24], [2.75, 2.42, 24.24], [-0.96, 5.51, 24.25], [3.71, 5.05, 23.54], [5.5, 2.91, 22.81], [0.96, 1.23, 22.82], [0.97, 4.57, 22.81], [3.71, 0.75, 22.05], [-1.87, 5.14, 21.34], [6.43, 0.17, 21.34], [2.87, 3.39, 21.34], [-0.01, 2.9, 20.82], [2.02, 0.75, 19.61], [0.86, 5.71, 19.65], [4.57, 2.24, 19.63], [3.71, 5.03, 19.14], [1.8, 3.16, 18.72], [-1.13, 4.35, 18.72], [-0.67, 1.19, 18.73]], "relaxed_positions_A": [[1.24, 0.71, 6.64], [0.0, 1.43, 8.66], [0.0, 0.0, 10.68], [1.24, 0.72, 12.7], [-0.03, 1.42, 14.69], [0.03, -0.02, 16.68], [0.0, 2.86, 6.64], [-1.24, 3.57, 8.66], [-1.24, 2.14, 10.68], [0.0, 2.86, 12.68], [-1.23, 3.61, 14.69], [-1.28, 2.23, 16.64], [-1.24, 5.0, 6.64], [-2.48, 5.72, 8.66], [-2.48, 4.29, 10.68], [-1.23, 5.01, 12.7], [-2.46, 5.72, 14.71], [-2.52, 4.27, 16.69], [3.71, 0.71, 6.64], [2.48, 1.43, 8.66], [2.48, 0.0, 10.68], [3.72, 0.72, 12.71], [2.49, 1.41, 14.76], [2.5, -0.02, 16.89], [2.48, 2.86, 6.64], [1.24, 3.57, 8.66], [1.24, 2.14, 10.68], [2.48, 2.85, 12.7], [1.26, 3.55, 14.69], [1.2, 2.07, 16.65], [1.24, 5.0, 6.64], [0.0, 5.72, 8.66], [0.0, 4.29, 10.68], [1.23, 5.0, 12.7], [0.01, 5.74, 14.76], [0.09, 4.29, 16.64], [6.19, 0.71, 6.64], [4.95, 1.43, 8.66], [4.95, 0.0, 10.68], [6.18, 0.72, 12.7], [4.93, 1.43, 14.76], [4.96, 0.03, 16.9], [4.95, 2.86, 6.64], [3.71, 3.57, 8.66], [3.71, 2.14, 10.68], [4.96, 2.85, 12.7], [3.71, 3.56, 14.71], [3.68, 2.14, 16.9], [3.71, 5.0, 6.64], [2.48, 5.72, 8.66], [2.48, 4.29, 10.68], [3.72, 5.0, 12.71], [2.47, 5.74, 14.71], [2.49, 4.34, 16.67], [-0.0, 2.89, 29.24], [1.96, 0.57, 28.55], [1.03, 5.76, 28.55], [4.42, 2.35, 28.55], [3.72, 5.04, 28.06], [1.93, 2.77, 27.26], [-0.86, 4.64, 27.26], [6.35, 1.28, 27.26], [3.72, 0.76, 26.31], [1.85, 5.03, 25.84], [4.66, 3.44, 25.84], [0.91, 0.22, 25.84], [0.0, 2.89, 25.06], [5.64, 0.76, 24.28], [2.75, 2.42, 24.28], [-0.96, 5.51, 24.29], [3.72, 5.04, 23.58], [5.49, 2.92, 22.86], [0.95, 1.21, 22.86], [0.99, 4.56, 22.86], [3.71, 0.75, 22.04], [-1.89, 5.11, 21.34], [6.45, 0.16, 21.35], [2.86, 3.42, 21.35], [0.0, 2.9, 20.88], [1.97, 0.74, 19.62], [0.89, 5.68, 19.64], [4.58, 2.28, 19.64], [3.71, 5.04, 19.07], [1.78, 3.13, 18.73], [-1.09, 4.32, 18.74], [-0.68, 1.24, 18.73]], "largest_force_eV_per_A": 0.045}, "run_times": ["structure search with the learned potential PET-MAD and D3 (86 atoms): 170 s on 16 vCPUs (Intel Xeon).", "r²SCAN+rVV10 relaxation of a slab in our DFT code, 6 runs (32 to 86 atoms): 128 to 4,632 s each on 16 vCPUs (Intel Xeon).", "r²SCAN+rVV10 single point of a slab in our DFT code, 2 runs (86 atoms): 319 to 1,047 s each on 60 vCPUs (AMD EPYC, Intel Xeon).", "r²SCAN+rVV10 single point of a slab in our DFT code, 3 runs (32 to 54 atoms): 62 to 109 s each on 16 vCPUs (Intel Xeon)."]}